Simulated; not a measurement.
{"formula": "V2C", "space_group": "P-3m1", "property": "electron–phonon coupling and superconductivity", "method": {"name": "Harmonic phonons and their coupling to the electrons by linear response in r²SCAN, without spin–orbit coupling, and then the isotropic Eliashberg equations, with an assumed μ* of 0.13, the conventional value (arXiv:cond-mat/9604124), which we take at the phonons' root mean square energy", "program": "dft", "known_error": "In our tests on 39 superconductors it gave 0.3 to 5.5 times the measured transition temperature, and typically 1.3 times, on 20 its λ was typically 1.5 times the value inferred from experiment, and a few metals that hardly superconduct, or don't, got transitions of up to 12 K."}, "notes": ["The mesh of phonons stands for a supercell 12 Å wide. The electrons' smearing of 0.4 eV, with which the phonons were calculated, can hide a weak charge-density wave. For the sums over the Fermi surface, the phonons and their coupling were interpolated onto a much denser mesh.", "A transition temperature of zero means that none was found down to 0.1 K.", "The remaining notes are on the crystal's structure and ground state.", "A real form can lie above another if it is made at high pressure or temperature. DFT can also misrank two forms, as r²SCAN puts rutile above anatase, and hcp Co above bcc."], "caution": "Some of these results are doubtful; see the notes after them.", "structure": {"cell": {"a": 2.877, "c": 4.502}, "sites": [["V", "2d", "1/3", "2/3", 0.2543], ["C", "1a", 0, 0, 0]], "relaxed_in": "r²SCAN", "starting_structure": "a calculated one from the Materials Project"}, "values": {"electron_phonon_coupling_lambda": 0.18, "lambda_by_the_element_that_moves": {"V": 0.16, "C": 0.02}, "three_lowest_branches_share_of_lambda_percent": 56, "most_strongly_coupled_share_of_the_zone_that_gives_half_of_lambda_percent": 17, "superconducting_temperature_K": 0.0, "superconducting_temperature_at_other_mu_star_K": {"0.10": 0, "0.16": 0}, "superconducting_temperature_anisotropic_K": 0.0, "sommerfeld_coefficient_with_phonon_enhancement_mJ_per_K2_per_mol_of_formula_units": 2.7, "states_of_both_spins_at_fermi_level_per_eV_per_atom": 0.32, "plasma_energy_eV": 2.7, "root_mean_square_fermi_speed_1e6_m_per_s": 0.31, "coupling_weighted_logarithmic_mean_phonon_energy_meV": 26, "coupling_weighted_root_mean_square_phonon_energy_meV": 38, "lambda_times_mean_square_phonon_energy_meV2": 250, "phonon_energy_below_which_half_of_lambda_lies_meV": 29, "highest_phonon_energy_meV": 91}, "measured": ["Measured on VC0.5 (alloy, orthorhombic, Pbcn): Sommerfeld coefficient 1.51 mJ/(K²·mol of atoms)."], "ground_state": {"method": "r²SCAN", "program": "dft", "energy_above_hull_meV_per_atom": 12, "magnetic_order": "none"}, "notes_on_the_results": {"notes": ["The density of states is averaged over much less than 0.1 eV, and a mean over that range differs from it.", "With an eighth of the points on the mesh for the Fermi surface, λ comes out 4% lower. The full mesh's density of states is within 3% of the converged one. The phonons' own mesh wasn't refined. At q = (0, 0, 0.5) and q = (0.5, 0, 0.5) in the reciprocal axes of the cell that is given, where a distortion would double the primitive cell, the phonons are merely interpolated, so an instability there could be missed.", "The remaining notes are on the crystal's structure and ground state.", "The crystal lies 12 meV per atom above another structure of this formula, one built by analogy with a form of Nb₂C, in space group Pnma."]}, "run_times": {"this_property": ["r²SCAN single point (3 atoms, 320 k-points): 5 s on 4 vCPUs (AMD EPYC).", "r²SCAN relaxation (3 atoms, 1,352 k-points, 4 steps): 6 s on 4 vCPUs (AMD EPYC).", "r²SCAN relaxation (3 atoms, 7,935 k-points, 2 steps): 4 s on 16 vCPUs (AMD EPYC).", "r²SCAN DFPT electron–phonon coupling with its ground state, Boltzmann resistivity and Eliashberg equations (3 atoms, 1,296 k-points, 48-point q-mesh, 48,000-point fine k- and q-mesh): 31 min on 16 vCPUs (AMD EPYC).", "Together these used 8.3 vCPU-hours."]}}